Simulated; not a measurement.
{"formula": "ZnV2O6", "space_group": "Pbcn", "property": "point defect", "of": {"defect": "Zn vacancy"}, "method": {"name": "HSE06 supercell at one k-point, with the atoms held where r²SCAN left them after a search in PBEsol, and corrected for its size", "program": "VASP 6.6.1, with our DFT code for the band gap and the permittivities, and pydefect 0.10.1 for the correction", "known_error": "This sort of defect wasn't checked systematically, but donors' levels deeper than 0.1 eV were 0.3 eV from measured ones on average, and anion vacancies' 0.5 eV."}, "notes": ["Charges from +4 to −2 were calculated, in a supercell of 144 atoms whose images lie 11.1 Å apart. There, at one mean-value k-point, away from Γ, VASP relaxed 45 defect structures with PBEsol, and then, with r²SCAN, the best at each charge that the defect held. A relaxation stops, often at its first step in the second functional, once it is predicted to gain under 4 meV more in the first or 8 meV in the second, and that gain is counted. One that runs out of steps may have up to 50 meV left. The size correction (after Kumagai and Oba) uses a static permittivity of 22 to 34 by axis.", "Each charge's spin was chosen at a k-point that splits degenerate levels, and in PBEsol unless another came close there, so a higher one may be the true one. Only the nearest neighbours are listed, so longer bonds may be left out.", "In such a compound of V, HSE06's gap may be too wide as well as too narrow, and the levels' depths err with it.", "The remaining notes are on the crystal's structure and ground state.", "In our tests on thirteen oxides of pentavalent V, the gap in r²SCAN was from 13% narrower than the measured one to 30% wider, and more often wider."], "caution": "Some of these results are doubtful; see the notes after them.", "values": {"host_band_gap_eV": 3.51, "stable_charges": [4, 3, 2, -2], "transition_levels": [{"charges": "+4/+3", "above_valence_band_eV": 0.18, "below_conduction_band_eV": 3.32}, {"charges": "+3/+2", "above_valence_band_eV": 0.66, "below_conduction_band_eV": 2.84}, {"charges": "+2/-2", "above_valence_band_eV": 1.4, "below_conduction_band_eV": 2.11}]}, "structure": {"cell": {"a": 13.515, "b": 5.589, "c": 4.778}, "sites": [["Zn", "4c", 0, 0.188, 0.25], ["V", "8d", 0.1627, 0.3158, 0.7464], ["O", "8d", 0.0837, 0.1247, 0.5988], ["O", "8d", 0.0984, 0.3997, 0.0516], ["O", "8d", 0.2467, 0.3644, 0.4046]], "relaxed_in": "r²SCAN", "starting_structure": "a calculated one from the Materials Cloud three-dimensional crystals database, as copied in the data set Massive Atomic Diversity"}, "ground_state": {"method": "r²SCAN", "program": "our DFT code", "energy_above_hull_meV_per_atom": 11, "magnetic_order": "none"}, "notes_on_the_results": {"notes": ["VASP then ran HSE06 on seven of the defect's structures and on the perfect cell, with the atoms held. Those are the states that were stable in r²SCAN or might become so, and the hybrid hasn't tested any other charge. The valence-band top is the perfect cell's highest level, moved by r²SCAN's step from its k-point to the true top, and the gap of 3.5 eV is HSE06's by our DFT code.", "As the Fermi level rises through the gap, the defect's charge goes from +4 to +3, then +2, then −2. (+4/+3) lies 0.18 eV above the valence-band top and 3.32 eV below the conduction-band bottom. (+3/+2) lies 0.66 eV above the valence-band top and 2.84 eV below the conduction-band bottom. (+2/−2) lies 1.40 eV above the valence-band top and 2.11 eV below the conduction-band bottom. It takes more than one electron at once (negative U), and there the charge +1 lies 0.39 eV higher, 0 lies 0.96 eV higher and −1 lies 0.68 eV higher.", "Counting from the valence-band top, the study from r²SCAN's energies, in the same gap, has (+4/+2) at 0.62 eV; (+2/−2) at 1.30 eV.", "At a charge of −2, its 6 nearest O (at first 2.02 to 2.20 Å away) move about 0.1 Å outwards. At a charge of +2, with two unpaired electrons and 90% of the atoms' spin on two O, one O atom nearby moves 1.8 Å, into the empty site, and then has 1 O at 1.23 Å. At a charge of +3, with one unpaired electron and 81% of the atoms' spin on two O, one O atom nearby moves 2.3 Å, into the empty site, and then has 2 O at 1.32 to 1.42 Å. At a charge of +4, one O atom nearby moves 2.9 Å, into the empty site, and then has 2 O at 1.29 to 1.36 Å.", "At a charge of +4, HSE06 leaves a force of 2.7 eV/Å, net of any in the perfect cell, on an atom, so that state might gain up to some tenths of an eV by relaxing.", "At a charge of 0 or above, the vacancy's holes can bond the anions around it in many ways. So further starting structures brought those anions together, or moved one towards the empty site. The most promising new structures, if any, were also relaxed in r²SCAN, and count where it finds them clearly lower. A still lower one isn't ruled out. That near the valence-band top, and at so high a charge, (+4/+3) may not lie in the gap at all, given the error of the correction for the cell's size.", "The remaining notes are on the crystal's structure and ground state.", "Another structure of this formula, one from the Materials Project in space group C2/m, lies 6 meV per atom below the crystal."]}, "run_times": {"this_property": ["Our DFT code, r²SCAN single point (36 atoms, 24 k-points): 17 s on 4 vCPUs (AMD EPYC).", "Our DFT code, HSE06 single point with band energies (36 atoms, 24 k-points, bands at 6 k-points): 4.4 min on 16 vCPUs (AMD EPYC).", "Our DFT code, r²SCAN single point with band energies (36 atoms, 64 k-points, bands at 4 k-points): 8 s on 16 vCPUs (AMD EPYC).", "Our DFT code, r²SCAN DFPT Γ-point phonons, permittivity and Born charges with their ground state (36 atoms, 40 k-points, further k-points of its own for the field's response): 1.8 min on 16 vCPUs (AMD EPYC).", "pydefect, finite-size charge corrections, 54 runs: 2 to 7 s each on 4 vCPUs, summing to 2.3 min.", "Its runs, timed or not, include those on the perfect crystal, and the semilocal search for the defect's structures."]}}